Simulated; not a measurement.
{"material": "ZrO2, as a (111) film at -2% biaxial strain", "series": ["Fluorite oxides, in a cell of 32 formula units, as a (111) film at -2% strain: the host changes", "ZrO2, in a cell of 32 formula units, as a film at -2% strain: the film's plane changes", "ZrO2, in a cell of 32 formula units, as a (111) film: the strain changes"], "method": "Plane-wave PAW DFT in our DFT code, with static nuclei, in a neutral periodic cell of 32 formula units, Zr32O64. Structures were searched with the learned potential PET-MAD, which also proposed the steps, and relaxed on r²SCAN+rVV10's forces at the k-point (¼, ¼, ¼). Values in r²SCAN, PBEsol and LDA are each relaxed again in that functional, on its own lattice, and HSE06's are single points on the r²SCAN+rVV10 structures. Energies, gaps and charges are taken on four k-points that include Γ, after a search for lower electronic states, which also tries spin in the main method, and in the others if the gap is narrow. A gap is between the last filled and the first empty level there, a defect's included. The smooth cutoff is centred at 570 eV, or 510 eV in HSE06. The film is a bulk cell with no surfaces, whose plane is held at this strain from the same composition's stress-free polar phase (positive is tensile). It can stretch and shear out of that plane. The polar phase's long axis is a, its polar and spacer layers alternate along b, and its polar axis is c. Space groups are those of the pure oxides. Each phase was tested for a plateau by relaxing its atoms further, towards 0.001 eV/Å, and then its cell if they moved, and any fall of over 0.5 meV per formula unit was kept. Coordinations are Hoppe's effective ones, with their weighted bond lengths. Each rival phase is clamped to the same plane, in the lowest of the orientations that fit it best. The polar phase has the film's named orientation, and is listed again in its own lowest one, which is the fair match for its rivals. Lattices are in the first one's axes. The other methods keep the main one's orientations, which needn't be their lowest, as the functionals differ in how far they favour a denser one. A phase that wasn't found may last in an orientation that fits less well. Two cells' levels are lined up by the mean electrostatic potential at their O atoms. There is no vibrational, surface or interface energy.", "known_errors": ["The checks against measurements give mean differences, for r²SCAN+rVV10 unless another method is named. Our marks were set beforehand. A value's is in brackets, and changes between compositions or stresses have to be within 50% of their size, with 80% going the right way.", "The polar phase's lattice constants, against measured ones of HfO2 with Ce, Y or Zr and of ZrO2: 0.6% off on 16 values (mark 1%). This met our marks.", "The HSE06 gap, against a film of Hf0.5Zr0.5O2: 6% too high on 1 value (mark 10%). This met our marks.", "The tetragonal phase's energy over the monoclinic's at 0 K, against the heats of that change in hot HfO2 and ZrO2: 28% too high on 2 values (mark 30%); the change is 98% off. This missed our marks.", "Whether the dopants with which one lab found a high remanent polarisation (Y, La, Sr, Ba, Nd, Sm and Er) favour polar over monoclinic HfO2, at 6.25%, more than those with a low one (Al, Ga, In, Mg, Co and Ni): 42 of 42 pairs go the right way. This met our marks. The order within either group wasn't tested.", "Which way HfO2's phases move with more Y, Sr, Ba, Mg or Ce, against experiment: 5 of 6 go the right way. This met our marks. The wrong one is Mg's.", "Other dopants weren't checked, nor the effects of vacancies or strain.", "VASP's r²SCAN+rVV10 differs by 6% on 23 energies (of 36 meV per formula unit on average).", "In undoped crystals, on 33 energies (of 47 meV per formula unit on average), the differences from the RPA are 6% for r²SCAN+rVV10, 33% for r²SCAN, 13% for PBEsol, 35% for LDA and 50% for HSE06.", "A doped cell's stress-free phases are searched twice, the second time harder. So a lower form may remain.", "Another quasi-random arrangement of the dopants changed 84 energies between phases by 24% on average, and 28 meV per formula unit at most."], "energy_over_the_polar_phase_meV_per_formula_unit": {"antipolar orthorhombic (Pbca)": {"r²SCAN+rVV10": -20.6, "r²SCAN": -17.0, "PBEsol": -17.1, "LDA": -18.9, "HSE06": -14.5, "methods_agree_on_the_sign": "yes"}, "tetragonal (P4₂/nmc)": {"r²SCAN+rVV10": 8.3, "r²SCAN": 10.9, "PBEsol": 7.7, "LDA": -9.1, "HSE06": 11.9, "methods_agree_on_the_sign": "no"}, "best-oriented polar": {"r²SCAN+rVV10": -0.4, "r²SCAN": -0.4, "PBEsol": -0.4, "LDA": -0.3, "HSE06": -0.4, "methods_agree_on_the_sign": "too close to tell"}}, "lowest_of_these": {"r²SCAN+rVV10": "antipolar", "r²SCAN": "antipolar", "PBEsol": "antipolar", "LDA": "antipolar", "HSE06": "antipolar"}, "changes": {"from": "ZrO2, as a (111) film at 0% biaxial strain", "the antipolar orthorhombic (Pbca) phase's energy over that of the polar phase in the film's named orientation, in meV per formula unit": {"r²SCAN+rVV10": -7.4, "r²SCAN": -7.8, "PBEsol": -6.5, "LDA": -6.2, "HSE06": -8.1, "methods_agree_on_the_sign": "yes"}, "the tetragonal (P4₂/nmc) phase's energy over that of the polar phase in the film's named orientation, in meV per formula unit": {"r²SCAN+rVV10": -19.5, "r²SCAN": -20.1, "PBEsol": -19.4, "LDA": -21.7, "HSE06": -20.6, "methods_agree_on_the_sign": "yes"}, "the best-oriented polar phase's energy over that of the polar phase in the film's named orientation, in meV per formula unit": {"r²SCAN+rVV10": -0.4, "r²SCAN": -0.4, "PBEsol": -0.4, "LDA": -0.3, "HSE06": -0.4, "methods_agree_on_the_sign": "too close to tell"}, "the polar phase's gap, in eV": {"r²SCAN+rVV10": 0.05, "r²SCAN": 0.04, "PBEsol": 0.03, "LDA": 0.04, "HSE06": 0.05, "methods_agree_on_the_sign": "too close to tell"}, "the polar phase's last filled and first empty levels, in eV": {"HSE06": [0.0, 0.05]}}, "phases": {"polar orthorhombic (Pca2₁)": {"search": "PET-MAD relaxed 1 start, of which 1 kept this phase, and r²SCAN+rVV10 refined 1.", "r²SCAN+rVV10": {"a_b_c_A": [5.223, 5.026, 5.05], "angles_deg": [88.5, 88.6, 88.6], "volume_per_cation_site_A3": 33.11, "by_element": {"Zr": {"coordination": 6.8, "bond_A": 2.133, "bader_charge_e": 2.69}, "O": {"coordination": 3.4, "bond_A": 2.131, "bader_charge_e": -1.34}}, "mean_anion_shifts_from_fluorite_A": {"tetragonal_along_a": 0.353, "polar_along_c": 0.304, "antipolar_along_c": 0.296}, "mean_stress_in_the_plane_GPa": -8.5}, "r²SCAN": {"a_b_c_A": [5.238, 5.037, 5.066], "angles_deg": [88.5, 88.6, 88.6]}, "PBEsol": {"a_b_c_A": [5.21, 5.016, 5.039], "angles_deg": [88.5, 88.6, 88.6]}, "LDA": {"a_b_c_A": [5.168, 4.981, 4.998], "angles_deg": [88.5, 88.6, 88.6]}, "gap_eV": {"r²SCAN+rVV10": 4.45, "r²SCAN": 4.44, "PBEsol": 3.9, "LDA": 3.94, "HSE06": 5.57}}, "monoclinic (P2₁/c)": {"search": "PET-MAD relaxed 2 starts, of which 2 kept this phase, and r²SCAN+rVV10 refined 2.", "not_found": "In r²SCAN+rVV10 it distorted past our own limits for counting it as that phase. It ended 0.24 Å rms from the pure monoclinic phase, with 0 atoms over 0.7 Å from its sites, and 45% of the way to the tetragonal phase. That end lies at +9.0 meV per formula unit from the polar phase."}, "antipolar orthorhombic (Pbca)": {"search": "PET-MAD relaxed 2 starts, of which 2 kept this phase, and r²SCAN+rVV10 refined 2.", "r²SCAN+rVV10": {"a_b_c_A": [5.222, 5.004, 5.048], "angles_deg": [88.7, 88.6, 88.9], "volume_per_cation_site_A3": 32.95, "by_element": {"Zr": {"coordination": 6.8, "bond_A": 2.136, "bader_charge_e": 2.69}, "O": {"coordination": 3.4, "bond_A": 2.134, "bader_charge_e": -1.34}}, "mean_stress_in_the_plane_GPa": -7.7}, "r²SCAN": {"a_b_c_A": [5.234, 5.016, 5.063], "angles_deg": [88.7, 88.7, 88.9]}, "PBEsol": {"a_b_c_A": [5.21, 4.994, 5.037], "angles_deg": [88.7, 88.6, 88.9]}, "LDA": {"a_b_c_A": [5.171, 4.959, 4.995], "angles_deg": [88.8, 88.6, 88.8]}, "gap_eV": {"r²SCAN+rVV10": 4.4, "r²SCAN": 4.39, "PBEsol": 3.84, "LDA": 3.87, "HSE06": 5.53}, "last_filled_and_first_empty_levels'_shifts_from_the_polar_phase_eV": {"HSE06": [-0.12, -0.16]}}, "tetragonal (P4₂/nmc)": {"search": "PET-MAD relaxed 3 starts, of which 3 kept this phase, and r²SCAN+rVV10 refined 1.", "r²SCAN+rVV10": {"a_b_c_A": [5.206, 5.062, 5.064], "angles_deg": [87.9, 88.6, 88.4], "volume_per_cation_site_A3": 33.32, "by_element": {"Zr": {"coordination": 6.6, "bond_A": 2.147, "bader_charge_e": 2.7}, "O": {"coordination": 3.3, "bond_A": 2.146, "bader_charge_e": -1.35}}, "mean_stress_in_the_plane_GPa": -3.6}, "r²SCAN": {"a_b_c_A": [5.251, 5.079, 5.082], "angles_deg": [87.8, 88.3, 88.0]}, "PBEsol": {"a_b_c_A": [5.186, 5.05, 5.052], "angles_deg": [87.9, 88.7, 88.5]}, "LDA": {"a_b_c_A": [5.109, 5.008, 5.01], "angles_deg": [88.1, 89.1, 89.0]}, "gap_eV": {"r²SCAN+rVV10": 4.59, "r²SCAN": 4.62, "PBEsol": 4.01, "LDA": 3.99, "HSE06": 5.69}, "last_filled_and_first_empty_levels'_shifts_from_the_polar_phase_eV": {"HSE06": [-0.13, 0.0]}}, "best-oriented polar": {"search": "PET-MAD relaxed 4 starts, of which 4 kept this phase, and r²SCAN+rVV10 refined 2.", "r²SCAN+rVV10": {"a_b_c_A": [5.223, 5.045, 5.032], "angles_deg": [88.5, 88.8, 88.4], "volume_per_cation_site_A3": 33.11, "by_element": {"Zr": {"coordination": 6.8, "bond_A": 2.133, "bader_charge_e": 2.69}, "O": {"coordination": 3.4, "bond_A": 2.131, "bader_charge_e": -1.34}}, "mean_stress_in_the_plane_GPa": -8.4}, "r²SCAN": {"a_b_c_A": [5.238, 5.059, 5.044], "angles_deg": [88.5, 88.8, 88.4]}, "PBEsol": {"a_b_c_A": [5.21, 5.034, 5.021], "angles_deg": [88.5, 88.8, 88.4]}, "LDA": {"a_b_c_A": [5.168, 4.995, 4.986], "angles_deg": [88.5, 88.7, 88.5]}, "gap_eV": {"r²SCAN+rVV10": 4.45, "r²SCAN": 4.45, "PBEsol": 3.91, "LDA": 3.95, "HSE06": 5.57}, "last_filled_and_first_empty_levels'_shifts_from_the_polar_phase_eV": {"HSE06": [0.0, 0.01]}}, "non-polar orthorhombic (Pbcn)": {"not_found": "It wasn't found without stress, so it wasn't tried as a film."}}, "r²SCAN+rVV10_structure_of_the_polar_phase": {"cell_A": [[10.444, 0.13, 0.137], [0.113, 10.05, 0.137], [0.113, 0.13, 10.099]], "fractional_positions": {"Zr": "0.0149 0.0074 0.0006; 0.0149 0.0074 0.5006; 0.9841 0.2417 0.2487; 0.9841 0.2417 0.7487; 0.0149 0.5074 0.0006; 0.0149 0.5074 0.5006; 0.9841 0.7417 0.2487; 0.9841 0.7417 0.7487; 0.2350 0.0104 0.2508; 0.2350 0.0104 0.7508; 0.2660 0.2405 0.9998; 0.2660 0.2405 0.4998; 0.2350 0.5104 0.2508; 0.2350 0.5104 0.7508; 0.2660 0.7405 0.9998; 0.2660 0.7405 0.4998; 0.5149 0.0074 0.0006; 0.5149 0.0074 0.5006; 0.4841 0.2417 0.2487; 0.4841 0.2417 0.7487; 0.5149 0.5074 0.0006; 0.5149 0.5074 0.5006; 0.4841 0.7417 0.2487; 0.4841 0.7417 0.7487; 0.7350 0.0104 0.2508; 0.7350 0.0104 0.7508; 0.7660 0.2405 0.9998; 0.7660 0.2405 0.4998; 0.7350 0.5104 0.2508; 0.7350 0.5104 0.7508; 0.7660 0.7405 0.9998; 0.7660 0.7405 0.4998", "O": "0.1313 0.1457 0.1249; 0.1176 0.1470 0.3759; 0.1313 0.1457 0.6249; 0.1176 0.1470 0.8759; 0.0656 0.4135 0.1860; 0.1855 0.4128 0.4342; 0.0656 0.4135 0.6860; 0.1855 0.4128 0.9342; 0.1313 0.6457 0.1249; 0.1176 0.6470 0.3759; 0.1313 0.6457 0.6249; 0.1176 0.6470 0.8759; 0.0656 0.9135 0.1860; 0.1855 0.9128 0.4342; 0.0656 0.9135 0.6860; 0.1855 0.9128 0.9342; 0.3822 0.1057 0.1265; 0.3676 0.1050 0.3757; 0.3822 0.1057 0.6265; 0.3676 0.1050 0.8757; 0.3143 0.3387 0.1831; 0.4361 0.3386 0.4341; 0.3143 0.3387 0.6831; 0.4361 0.3386 0.9342; 0.3822 0.6057 0.1265; 0.3676 0.6050 0.3757; 0.3822 0.6057 0.6265; 0.3676 0.6050 0.8757; 0.3143 0.8387 0.1831; 0.4361 0.8386 0.4342; 0.3143 0.8387 0.6831; 0.4361 0.8386 0.9342; 0.6313 0.1457 0.1249; 0.6176 0.1470 0.3759; 0.6313 0.1457 0.6249; 0.6176 0.1470 0.8759; 0.5656 0.4135 0.1860; 0.6855 0.4128 0.4342; 0.5656 0.4135 0.6860; 0.6855 0.4128 0.9342; 0.6313 0.6457 0.1249; 0.6176 0.6470 0.3759; 0.6313 0.6457 0.6249; 0.6176 0.6470 0.8759; 0.5656 0.9135 0.1860; 0.6855 0.9128 0.4342; 0.5656 0.9135 0.6860; 0.6855 0.9128 0.9342; 0.8822 0.1057 0.1265; 0.8676 0.1050 0.3757; 0.8822 0.1057 0.6265; 0.8676 0.1050 0.8757; 0.8143 0.3387 0.1831; 0.9361 0.3386 0.4342; 0.8143 0.3387 0.6831; 0.9361 0.3386 0.9342; 0.8822 0.6057 0.1265; 0.8676 0.6050 0.3757; 0.8822 0.6057 0.6265; 0.8676 0.6050 0.8757; 0.8143 0.8387 0.1831; 0.9361 0.8386 0.4341; 0.8143 0.8387 0.6831; 0.9361 0.8386 0.9342"}}, "run_times": ["one phase's search with PET-MAD, and its r²SCAN+rVV10 relaxations in our DFT code, 5 runs (96 atoms): 53 to 155 s each on 4 vCPUs (AMD EPYC).", "tighter r²SCAN+rVV10 relaxations of the phases in our DFT code, 5 runs (96 atoms): 43 to 115 s each on 8 vCPUs (AMD EPYC, Intel Xeon).", "one phase's r²SCAN+rVV10 relaxations in our DFT code as a clamped film, with starts and steps from PET-MAD, 5 runs (96 atoms): 82 to 160 s each on 4 vCPUs (AMD EPYC).", "r²SCAN+rVV10 single points in our DFT code, with a search for lower electronic states and Bader charges (96 atoms): 503 s on 16 vCPUs (AMD EPYC).", "the phases, bands and saddle relaxed again in r²SCAN, in our DFT code, with steps from PET-MAD (96 atoms): 943 s on 8 vCPUs (AMD EPYC).", "tighter r²SCAN relaxations of the phases in our DFT code (96 atoms): 198 s on 8 vCPUs (AMD EPYC).", "r²SCAN single points in our DFT code, with a search for lower electronic states (96 atoms): 213 s on 16 vCPUs (AMD EPYC).", "the phases, bands and saddle relaxed again in PBEsol, in our DFT code, with steps from PET-MAD (96 atoms): 644 s on 8 vCPUs (AMD EPYC).", "tighter PBEsol relaxations of the phases in our DFT code (96 atoms): 142 s on 8 vCPUs (AMD EPYC).", "PBEsol single points in our DFT code, with a search for lower electronic states (96 atoms): 53 s on 16 vCPUs (AMD EPYC).", "the phases, bands and saddle relaxed again in LDA, in our DFT code, with steps from PET-MAD (96 atoms): 704 s on 8 vCPUs (AMD EPYC).", "tighter LDA relaxations of the phases in our DFT code (96 atoms): 77 s on 8 vCPUs (AMD EPYC).", "LDA single points in our DFT code, with a search for lower electronic states (96 atoms): 47 s on 16 vCPUs (AMD EPYC).", "HSE06 single points in our DFT code, with a search for lower electronic states (96 atoms): 45 s on one H200."]}